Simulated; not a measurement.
{"formula": "BiScS3", "space_group": "R3c", "property": "barrier to an ion's migration", "of": {"ion": "S", "charge": -2, "mechanism": "vacancy", "path": "the easiest"}, "method": {"name": "r²SCAN in a supercell, on paths from nudged elastic bands in the learned potential PET-MAD", "program": "The DFT code, with UPET 0.3.1 and ASE 3.30 for the paths", "known_error": "For doubly charged ions in crystals without moments we have compared only four barriers with measurements, which plain r²SCAN missed by 0.1 to 0.3 eV, three of them too low."}, "notes": ["The barrier is the least energy, above the lowest form of one isolated vacancy, at which the hops that were found join into an endless path. The energy to make the vacancy, its binding to other defects, and zero-point motion are left out.", "The supercell has 80 atoms and repeats every 13.7 Å, with the crystal's lattice held. The vacancy is made by removing S²⁻, against a uniform background charge, so no polaron goes with it.", "The potential's own figures and the size corrections come from structures that the learned potential PET-MAD relaxed and DFT didn't. The potential was trained on r²SCAN, and has no notion of charge.", "Each energy has its own size correction, for the strain between the defect and its periodic copies, which the potential finds in a cell of 320 atoms.", "The search follows a limited number of forms and hops, and can miss a lower path.", "Fixed settings of the search for hops, unless a run says otherwise: BFGS relaxes the defect's forms to 0.015 eV/Å or for 150 steps, whichever comes first. Each hop is first relaxed halfway along, in up to 5 of the roomiest ways past the atoms in between. Only hops that may bear on a barrier, and a few more, get a band, by one of those ways. Another way gets one only if its middle lies below that band's top, so a lower way can be missed. A band starts with 5 to 9 images between its ends, and has springs of 1 eV/Å² and the improved tangent. FIRE moves it to 0.3 eV/Å or for 25 steps, and then, with its top image climbing and looser limits for the others, to 0.04 eV/Å or for 80 steps. A band that passes a resting place is split there. A top image that hasn't settled is then moved on its own, by BFGS. A hop is given up if its ends relax to other places, if over 0.12 eV/Å is left on its top image, or if an atom jumps over 2.2 Å between images. In a larger cell BFGS relaxes each form and saddle to 0.01 eV/Å or for 110 steps, with a saddle kept from moving along its unstable mode, or along its band if none is found. It counts as lost there if its fastest atom's distance to one of its 4 nearest neighbours changes by over 0.3 Å. Any band still running 120 minutes into the search is stopped, and so is any relaxation at 180 minutes.", "Fixed settings of the denser bands in PET-MAD: up to 12 hops that still have no saddle, and may decide the easiest path or the barrier that was asked for, get such bands from two starts, and keep the lower. Those have 7 to 35 images between their ends, whatever number the run has set, and springs of 5 eV/Å². FIRE moves them whole for up to 250 steps, and only then do their top images climb, by BFGS. They are given up 220 minutes into the search, and in this potential the search's other two limits on time are 180 minutes longer than usual.", "Fixed settings of DFT's correction of a hop: it takes up to 10 quasi-Newton steps, which start from the potential's force constants and move no atom over 0.2 Å. They end once the next is predicted to change the energy by under 0.02 eV, or 0.06 after the last that is allowed, and that change is added. A saddle whose first forces reach 0.15 eV/Å (rms) is also tested by a step off it, if any step is left.", "The values leave out spin–orbit coupling.", "The remaining notes are on the crystal's structure and ground state.", "Without spin–orbit coupling, the gap in r²SCAN of a compound of Pb, Bi or Po can be far wider than the real one, as it is in PbTe and Bi₂Te₃.", "With spin–orbit coupling a gap in r²SCAN is usually too narrow, so it needn't be nearer the real one than the gap without."], "structure": {"cell": {"a": 6.83, "c": 17.834}, "sites": [["Bi", "6a", 0, 0, 0], ["Sc", "6a", 0, 0, 0.1996], ["S", "18b", 0.0614, 0.3481, 0.2727]], "relaxed_in": "r²SCAN", "starting_structure": "a calculated one, made by putting other elements into a structure from the Materials Project or the Crystallography Open Database and relaxing it with the learned potential PET-OMat"}, "values": {"barrier_eV": 0.48, "path_crosses_the_crystal": "along ⟨−1 1 1⟩, or along a like direction in a separate row", "hops_calculated_in_DFT": [{"between": "two S sites", "length_Å": 3.68, "saddle_above_the_lowest_form_eV": 0.48}], "neighbours_of_the_moving_ion": {"at_the_limiting_saddle": "1 Sc at 2.49 Å and 2 Bi at 2.86 to 2.95 Å", "nearest_other_atom_there": "Sc at 3.30 Å", "nearest_Sc_there_had_they_not_moved": "2.33 Å", "nearest_Sc_when_it_is_on_its_lattice_site": "2 at 2.56 to 2.63 Å"}, "size_correction_in_the_barrier_eV": 0.01, "by_the_learned_potential_alone": {"barrier_eV": 0.51, "energies_along_the_limiting_hop_without_size_correction_eV": [0.0, 0.13, 0.26, 0.37, 0.47, 0.5, 0.41, 0.19, 0.01], "limiting_hop_bows_by_Å": 0.5}}, "ground_state": {"method": "r²SCAN", "program": "dft", "energy_above_hull_meV_per_atom": 38, "magnetic_order": "none"}, "notes_on_the_results": {"notes": ["On the potential's vacancy and saddle, r²SCAN found forces of 0.06 eV/Å (rms). Relaxing them in r²SCAN moved atoms by up to 0.20 Å. That took 1 step for the vacancy and 1 step for the saddle.", "Of 7 candidate hops, the potential has a finished band for 5. With no correction for the cell's size, it has the limiting hop's top at 0.50 eV. The lowest hops that this calculation left to the potential are one of 3.53 Å in the ab plane, with its top at 0.64 eV; one of 3.81 Å along ⟨2 −1 0⟩, at 1.01 eV; one of 3.62 Å, at 1.19 eV. Those with no finished band include one of 4.58 Å along ⟨1 −1 0⟩, whose roughly relaxed middle lies at 2.58 eV.", "Joining hops into one network in all three directions takes 0.58 eV, by a calculation that rests partly on structures which only the potential relaxed.", "In the supercell the potential has 0.50 eV for the saddle that limits its own easiest path, and on the same structures, with no atom moved, a second potential, PET-OMat, has 0.46 eV."]}, "run_times": {"this_property": ["The learned potential PET-MAD, relaxations and nudged elastic bands for a vacancy's hops, then single points of the smaller cell in PET-OMat (79 atoms, at least 5 paths, minima and saddles relaxed again with 319 atoms): 5.0 min on 16 vCPUs (AMD EPYC).", "The learned potential PET-MAD, finite-difference Hessian to precondition DFT's steps, 2 runs (79 atoms): 48 to 50 s each on 4 vCPUs (Intel Xeon).", "r²SCAN single point, 4 runs (79 atoms, 1 k-point, charged cell): 26 to 45 s each on 4 vCPUs (AMD EPYC), summing to 2.4 min.", "Together these used 96 vCPU-minutes."]}}